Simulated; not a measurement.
{"material": "amorphous Al₅₃Ge₃₆Sr₁₁ oxide", "nominal_atomic_percent": {"Al": 20.19, "Ge": 13.71, "O": 61.9, "Sr": 4.19}, "how_its_cells_were_made": "The learned potential PET-MAD-S 1.6 cooled 6 melts of about 99 atoms (starting temperature 3300 to 3700 K) at 72 to 81 K/ps, with its pressure corrected to DFT's, to 45% of their starting temperature, and then to 300 K in a few ps. VASP, in r²SCAN+rVV10 without spin, then relaxed each glass's atoms and volume at 0 K. Springs kept the hot anions from pairing. So fast a quench leaves more disorder than a real glass has, and the composition may really crystallise or unmix.", "cell": "Number 5 of 6. One cell's values scatter about the glass's.", "atoms_in_the_cell": {"Al": 20, "Ge": 14, "O": 62, "Sr": 4}, "structure": {"method": "A learned potential's quench, last relaxed in r²SCAN+rVV10 by our DFT code.", "cubic_cell_side_angstrom": 10.832, "positions_angstrom": {"Al": [[2.11, 3.84, 8.11], [7.2, 1.3, 7.14], [0.4, 3.67, 5.16], [3.72, 6.76, 3.9], [9.01, 7.41, 3.3], [4.89, 10.25, 6.43], [3.94, 1.72, 6.67], [2.71, 8.22, 0.81], [5.22, 7.13, 0.87], [3.34, 7.76, 6.63], [6.14, 4.51, 0.34], [4.66, 8.51, 9.02], [2.77, 2.66, 0.2], [0.1, 7.41, 5.95], [9.5, 1.48, 4.85], [0.84, 1.57, 7.22], [7.26, 4.28, 8.56], [7.69, 8.37, 9.97], [7.71, 3.32, 5.46], [9.1, 5.64, 10.04]], "Ge": [[0.77, 7.09, 2.75], [5.81, 8.61, 4.3], [10.52, 4.86, 7.64], [3.57, 4.52, 5.72], [2.34, 4.49, 2.77], [1.85, 0.23, 1.2], [9.67, 0.53, 1.98], [8.02, 0.41, 10.49], [5.64, 2.07, 10.33], [7.05, 9.5, 1.95], [1.32, 5.47, 10.49], [9.66, 10.12, 6.76], [4.79, 5.56, 8.65], [6.66, 5.5, 3.47]], "O": [[1.9, 6.26, 3.82], [3.97, 9.26, 7.54], [2.34, 4.04, 9.97], [3.92, 7.19, 2.08], [6.59, 3.95, 4.26], [7.51, 8.34, 3.44], [6.36, 8.58, 8.94], [1.74, 7.16, 10.49], [8.76, 9.79, 10.01], [5.63, 6.76, 4.14], [10.05, 6.83, 1.96], [7.03, 1.39, 9.41], [1.88, 4.11, 6.12], [5.02, 5.77, 10.46], [1.65, 8.05, 6.33], [0.27, 3.19, 7.89], [0.25, 10.83, 7.66], [10.5, 7.74, 4.24], [6.7, 0.07, 0.81], [9.25, 1.38, 0.46], [5.46, 0.93, 7.26], [5.73, 3.62, 9.43], [8.8, 9.85, 2.04], [6.26, 9.45, 5.74], [10.59, 5.62, 6.07], [7.72, 1.54, 5.38], [1.67, 8.47, 2.28], [3.95, 8.44, 4.75], [3.21, 3.32, 1.76], [6.35, 5.63, 7.93], [0.42, 1.86, 5.53], [1.08, 5.53, 8.49], [7.73, 4.68, 10.44], [4.26, 8.36, 10.73], [8.96, 5.01, 8.34], [3.77, 6.24, 5.77], [6.83, 8.1, 0.8], [10.5, 4.87, 10.68], [3.89, 7.03, 8.3], [7.41, 3.12, 7.23], [2.5, 2.04, 7.68], [4.01, 1.59, 10.35], [9.31, 1.77, 3.11], [9.43, 3.45, 5.11], [9.86, 8.39, 7.0], [3.78, 4.76, 3.83], [0.9, 3.76, 3.48], [9.84, 10.57, 5.09], [1.98, 9.74, 0.07], [8.36, 0.1, 7.57], [6.16, 5.58, 1.78], [6.05, 2.85, 1.03], [9.05, 7.31, 9.89], [1.37, 1.67, 0.34], [3.06, 0.36, 2.42], [3.76, 4.43, 7.74], [4.42, 3.01, 5.61], [0.44, 0.0, 2.29], [8.37, 5.79, 3.58], [3.68, 0.38, 5.55], [1.53, 5.46, 1.51], [5.62, 9.8, 2.95]], "Sr": [[9.69, 4.05, 2.09], [0.24, 8.84, 9.36], [4.83, 1.78, 3.17], [1.84, 10.07, 4.33]]}}, "density": {"method": "The volume that VASP's r²SCAN+rVV10 gave after the learned potential's quench.", "known_error": "It was 4% from the measured density (root mean square) in 45 oxide glasses and dense films.", "g_per_cm3": 3.79}, "thermal_conductivity": {"method": "Calculated by the harmonic theory of Allen and Feldman, in r²SCAN+rVV10 without spin, by our plane-wave PAW DFT code. That relaxed the cell's atoms again at its volume, to 0.003 eV/Å, and found its force constants by perturbation theory, at 500 eV and Γ. They were interpolated to 4×4×4 wavevectors, with the long-ranged forces of the Born charges. A mode's diffusivity sums its couplings to the others by the heat flux, and we gave that sum's delta function a Gaussian's standard deviation of 1.3 meV, which is four spacings of the lower half of the modes. The modes have Bose–Einstein statistics, and the structure is frozen at every temperature. Anharmonicity, the long free paths of sound waves, any electrons' heat and a film's interfaces are left out.", "known_error": "It usually reads low, and it failed its check on films. For about 55 bulk oxide glasses at room temperature, it gave a median 0.8 of the measured value, and 0.65 to 1.1 for eight in ten. About a quarter of those were measured as diffusivities, which we multiplied by our own heat capacities. For 19 oxide and nitride films the median was 0.8 too, but that range was 0.5 to 1.6, and it predicted the changes between one laboratory's films no better than assuming none. In–Zn and In–Ga–Zn oxides read 0.45 to 0.75, and no oxide of Hf or Zr could be checked. Other temperatures are nearly unchecked, and the cold values can be much lower still, as Si₃N₄'s was at 100 K.", "at_300_k_w_per_m_k": 0.821, "along_x_y_and_z_at_300_k_w_per_m_k": [0.854, 0.793, 0.816], "by_temperature_w_per_m_k": {"100 K": 0.404, "150 K": 0.563, "200 K": 0.677, "250 K": 0.76, "300 K": 0.821, "400 K": 0.901, "500 K": 0.947, "600 K": 0.976}}, "dielectric_response": {"method": "Perturbation theory in r²SCAN+rVV10 by our DFT code, on a shifted 2×2×2 mesh, with the ions' part from the harmonic modes at Γ. One soft mode can dominate that part in a cell.", "known_error": "These weren't themselves checked against measurements. In 356 oxide cells both constants were a median 2% above those of a method in VASP, whose static constant erred by about 25% against measured oxides. That one was 1.6 to 1.8 times too high for five of nine films with much La or Zr, and only 0.4 to 0.6 of the four highest measured constants, those of Nb₂O₅, SrTa₂O₆, LaLuO₃ and a bismuth borate.", "electronic_dielectric_constant": 2.87, "static_dielectric_constant": 8.69, "mean_born_charges_e": {"Al": 2.73, "Ge": 3.28, "O": -1.78, "Sr": 2.53}}, "run_times": ["r²SCAN+rVV10 relaxation, perturbation theory with a field and Allen–Feldman sums in our DFT code (100 atoms): 456 s on 16 vCPUs (AMD EPYC)."]}